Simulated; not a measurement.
{"formula": "Tb2CoGa8", "space_group": "P4/mmm", "property": "plasma frequency and Fermi velocity", "method": {"name": "r²SCAN", "program": "Our DFT code and BoltzTraP2 26.3.1", "known_error": "In our tests on 28 metals, its plasma frequencies missed the measured ones by 13% in the median and were mostly too high, most of all in the magnets Fe and FeSn, at 1.7 and 2.6 times the measured."}, "notes": ["BoltzTraP2 interpolated the bands from 693 irreducible k-points. The sums over the Fermi surface are at 300 K, without spin–orbit coupling. The plasma frequency is Drude's, unscreened. All electrons are taken to have one mean free path λ, which isn't calculated. Correlations that make electrons heavier are left out.", "The remaining notes are on the crystal's structure and ground state.", "Tb is calculated as trivalent, with its 4f electrons held in the core, so their moment and levels are left out. Its PAW file is pslibrary's, regenerated with an added f projector that was set by agreement with VASP.", "r²SCAN puts the magnetic metals Cr, Fe and Co too low in energy beside many of their compounds, so one that has been made can seem unstable, most of all where that element is among its competing phases."], "structure": {"cell": {"a": 4.206, "c": 11.027}, "sites": [["Tb", "2g", 0, 0, 0.3055], ["Co", "1a", 0, 0, 0], ["Ga", "2e", 0, 0.5, 0.5], ["Ga", "2h", 0.5, 0.5, 0.3024], ["Ga", "4i", 0, 0.5, 0.1151]], "relaxed_in": "r²SCAN", "starting_structure": "a calculated one from the Materials Project"}, "values": {"plasma_frequency_eV": 5.06, "rms_fermi_velocity_1e5_m_per_s": 7.21, "resistivity_times_mean_free_path_1e-16_ohm_m2": 14.8, "lowest_plasma_frequency_eV": 3.33, "highest_plasma_frequency_eV": 5.73, "resistivity_times_mean_free_path_along_best_axis_1e-16_ohm_m2": 11.8, "resistivity_times_mean_free_path_along_worst_axis_1e-16_ohm_m2": 29.8}, "ground_state": {"method": "r²SCAN", "program": "our DFT code", "energy_above_hull_meV_per_atom": 18, "magnetic_order_without_4f_moments": "none"}, "notes_on_the_results": {"notes": ["The plasma frequency is 5.73 eV in the ab plane and 3.33 along c, with a root mean square of 5.06. On their own k-mesh, these sums have 0.33 states per eV and atom at the Fermi level.", "The resistivity times λ is 11.8 × 10⁻¹⁶ Ω m² in the ab plane and 29.8 along c, with a harmonic mean of 14.8."]}, "run_times": {"this_property": ["Our DFT code, r²SCAN single point with band energies (11 atoms, 256 k-points, bands at 50 k-points): 23 s on 4 vCPUs (AMD EPYC).", "Our DFT code, r²SCAN single point with band energies, 6 runs (11 atoms, 256 k-points): from 12 s (bands at 115 k-points) to 26 s (bands at 693 k-points) on 16 vCPUs (AMD EPYC), summing to 1.8 min.", "BoltzTraP2, band interpolation and Boltzmann transport, 4 runs (11 atoms, 7 bands): from 9 s (50 irreducible k-points) to 11 s (693 irreducible k-points) on 4 vCPUs (AMD EPYC), summing to 39 s.", "Together these used 33 vCPU-minutes."]}}